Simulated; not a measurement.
{"formula": "Sr2PtAlO6", "space_group": "P-1", "property": "relaxed structure and formation energy", "method": {"name": "r²SCAN", "program": "our DFT code", "known_error": "On oxides and halides in our tests, it missed measured formation enthalpies by 0.07 eV per atom and volumes by 1% on average. Its competing phases and elements may have used any of our builds. Put on one zero, their energies agreed within 0.13 meV per atom in nine of ten, but about one magnetic run in fifty ended in another state."}, "notes": ["A learned potential took the relaxation's first steps, and DFT finished it. No distortion of lower symmetry was looked for, except any that an order of spins or orbitals brings, so the crystal may be unstable against one.", "The values with spin–orbit coupling rest on a further run, with no atom moved. All the others leave it out. In our tests on six compounds, our DFT code and VASP differed by 0.01 eV per atom on average in the coupling's effect on the formation energy.", "The hull is built from a list of measured and predicted phases of these elements, in the same method. Most of those were relaxed by a learned potential and then loosely by DFT, which in a few left the potential's cell as it was.", "In our tests the cohesive energies of 22 transition metals missed by 0.4 eV per atom on average, and a compound carries its elements' errors in proportion.", "The states at the Fermi level are averaged over about 0.1 eV.", "A label such as O1 counts that element's sites, in the structure's order.", "The crystal's structure is within 0.1 Å of space group C2/m.", "The formation energy is relative to fcc Sr (ferromagnetic in r²SCAN, unlike the real metal; the moments lower that metal by about 8 meV per Sr atom), fcc Pt, fcc Al and O₂ molecules.", "Our list of phases has no other structure of this formula, so none was compared."], "structure": {"cell": {"a": 5.455, "b": 5.457, "c": 5.458, "alpha": 60.03, "beta": 60.21, "gamma": 60.09}, "sites": [["Sr", "2i", 0.2499, 0.2499, 0.2502], ["Pt", "1a", 0, 0, 0], ["Al", "1h", 0.5, 0.5, 0.5], ["O", "2i", 0.2364, 0.2739, 0.7342], ["O", "2i", 0.2477, 0.7605, 0.7295], ["O", "2i", 0.2812, 0.7479, 0.2295]], "relaxed_in": "r²SCAN", "before_relaxation": {"source": "a calculated one from the Alexandria database", "space_group": "P-1", "cell": {"a": 5.51, "b": 5.514, "c": 5.518, "alpha": 60.1, "beta": 60.56, "gamma": 60.31}, "sites": [["Sr", "2i", 0.2491, 0.2497, 0.2513], ["Pt", "1a", 0, 0, 0], ["Al", "1h", 0.5, 0.5, 0.5], ["O", "2i", 0.2225, 0.2894, 0.7239], ["O", "2i", 0.2427, 0.771, 0.7183], ["O", "2i", 0.3017, 0.7508, 0.2113]]}}, "values": {"formation_energy_eV_per_atom": -2.334, "energy_above_hull_meV_per_atom": 6, "cohesive_energy_eV_per_atom": 5.32, "band_gap_eV": 0.0, "states_at_fermi_level_per_eV_per_atom": 0.49, "unenhanced_sommerfeld_coefficient_mJ_per_K2_per_mol_of_atoms": 1.17, "density_g_per_cm3": 7.11, "volume_Å3_per_atom": 11.52, "magnetic_order": "none", "formation_energy_with_spin_orbit_eV_per_atom": -2.355, "band_gap_with_spin_orbit_eV": 0.0, "states_at_fermi_level_with_spin_orbit_per_eV_per_atom": 0.33, "dimensions_of_bonding": 3, "is_polar": false, "nearest_neighbours_Å": {"Al–O": 1.89, "Pt–O": 1.97, "Sr–O": 2.6}, "neighbours": {"Sr": "12 O at 2.60 to 2.88 Å [SrO₁₂ cuboctahedron]", "Pt": "6 O at 1.97 Å [PtO₆ octahedron]", "Al": "6 O (2 at 1.89 and 4 at 1.90 Å) [AlO₆ octahedron]", "O1": "1 Al at 1.90 Å, 1 Pt at 1.97 Å (Al–O–Pt 173°) and 4 Sr at 2.63 to 2.84 Å", "O2": "1 Al at 1.90 Å, 1 Pt at 1.97 Å (Al–O–Pt 174°) and 4 Sr at 2.65 to 2.82 Å", "O3": "1 Al at 1.89 Å, 1 Pt at 1.97 Å (Al–O–Pt 172°) and 4 Sr at 2.60 to 2.88 Å"}, "shortest_distances_of_other_pairs_Å": {"Sr–Al": 3.34, "Sr–Pt": 3.34, "Sr–Sr": 3.85, "Pt–Al": 3.86}, "lowest_mixture_of_other_formulas": [{"formula": "Sr2Pt3O9", "space_group": "I23", "share_of_atoms": 0.382, "formation_energy_eV_per_atom": -1.404, "structure_is_by_analogy": true}, {"formula": "SrAl2O4", "space_group": "P2_1", "share_of_atoms": 0.35, "formation_energy_eV_per_atom": -3.323, "structure_is_from": "the Materials Project"}, {"formula": "Sr4PtO6", "space_group": "R-3c", "share_of_atoms": 0.2, "formation_energy_eV_per_atom": -2.488, "structure_is_from": "the Materials Project"}, {"formula": "SrO2", "space_group": "C2/c", "share_of_atoms": 0.068, "formation_energy_eV_per_atom": -2.097, "structure_is_from": "OQMD"}], "energy_above_that_mixture_meV_per_atom": 6}, "notes_on_the_results": {"notes": ["Through its 12 O, Sr shares faces with 6 Sr, 4 Pt and 4 Al, and corners with 12 Sr. Through its 6 O, Pt shares faces with 8 Sr, and corners with 6 Al. Through its 6 O, Al shares faces with 8 Sr, and corners with 6 Pt.", "The SrO₂ in the mixture lies 9 meV per atom below a measured form, which is in space group I4/mmm (COD 1010114).", "Weak moments appear on a coarse mesh of k-points, but not on the finest."]}, "run_times": {"relaxation_and_ground_state": ["The learned potential PET-MAD, first guess at the structure, which DFT may not use (10 atoms): 16 s on 4 vCPUs (AMD EPYC).", "Our DFT code, r²SCAN single point, 2 runs (10 atoms): 18 s (6×6×6 k-mesh, light settings) and 24 s (108 k-points, spin-polarised) on 4 vCPUs (AMD EPYC).", "Our DFT code, r²SCAN single point, 9 runs (spin-polarised, light settings): from 10 s (10 atoms, 6×6×6 k-mesh) to 17 s (20 atoms, 108 k-points) on 16 vCPUs (AMD EPYC), summing to 2.0 min.", "Our DFT code, r²SCAN relaxation, 5 runs (10 atoms): from 23 s (9×9×9 k-mesh, 2 steps) to 85 s (9×9×9 k-mesh, spin-polarised, 4 steps) on 16 vCPUs (AMD EPYC), summing to 3.7 min.", "Our DFT code, r²SCAN single point with band energies (10 atoms, 7×7×7 k-mesh, bands at 868 k-points): 15 s on 16 vCPUs (AMD EPYC).", "Our DFT code, r²SCAN single point with density of states (10 atoms, 6×6×6 k-mesh, 12×12×12 k-mesh for the density of states): 11 s on 16 vCPUs (AMD EPYC).", "Our DFT code, r²SCAN+SOC single point with density of states (10 atoms, 6×6×6 k-mesh, 12×12×12 k-mesh for the density of states): 54 s on 16 vCPUs (AMD EPYC).", "Together these used 1.9 vCPU-hours."]}}